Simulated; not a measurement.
{"formula": "Cu2MgSiTe4", "space_group": "I-42m", "property": "lattice thermal conductivity", "of": {"temperature_K": 600}, "method": {"name": "the phonons' Boltzmann equation with three-phonon, four-phonon and isotope scattering, and wave-like tunnelling between branches, on forces from r²SCAN+rVV10", "program": "The DFT code, phono3py 4.13 and FourPhonon 1.3, with our own scripts for the force constants", "known_error": "In our test of r²SCAN near 300 K on 44 crystals that are bonded in three dimensions, it lay typically 13% above single crystals' measured values and 50% above polycrystals', and one in ten was off by a factor of 2."}, "notes": ["The crystal is taken as perfectly ordered, and any mixing of its elements on one kind of site, as in a solid solution, would usually lower the conductivity, and greatly if their masses differ widely.", "The conductivity is a mean over directions, for the perfect lattice as it is at 0 K, whether or not that survives to this temperature.", "The force constants were fitted to the forces in 140 randomly displaced supercells, with Born charges found by perturbation theory with r²SCAN.", "The strongest bonds set the cubic forces' share, which says little of a loosely held atom.", "The carriers' medians are weighted by the heat that each mode carries, and that of the free path needn't be the product of the other two. These medians follow whichever modes still carry the heat, so more scattering can raise them.", "Branches are counted from the lowest at each wavevector.", "The phonons' mesh has 1,210 wavevectors, and a listed mode's share of the heat is that of all its equivalent wavevectors together. The modes nearest Γ also stand for the longer waves that the mesh misses, so their shares, and those of the lowest frequencies, depend on the mesh. The four-phonon rates are sampled at random, so the lifetime and share of a mode that is scattered mostly that way can be far off.", "Tunnelling between branches is in the conductivity, and is left out of the shares of the heat and of the medians.", "The grains' walls are taken to scatter every phonon. The values by axis within one grain have the bulk crystal's tunnelling.", "Wavevectors q are in the reciprocal axes of the conventional cell.", "The values leave out spin–orbit coupling.", "The remaining notes are on the crystal's structure and ground state.", "r²SCAN+rVV10 puts Cu's and Ag's filled d levels too high, so such a compound's gap is typically 0.6 to 1.1 eV too narrow, and can close.", "With spin–orbit coupling a gap in r²SCAN+rVV10 is usually too narrow, so it needn't be nearer the real one than the gap without."], "structure": {"cell": {"a": 6.11, "c": 11.741}, "sites": [["Cu", "4d", 0, 0.5, 0.25], ["Mg", "2a", 0, 0, 0], ["Si", "2b", 0, 0, 0.5], ["Te", "8i", 0.232, 0.232, 0.3667]], "relaxed_in": "r²SCAN+rVV10", "starting_structure": "a calculated one, made by putting other elements into a structure from the Materials Project or the Crystallography Open Database and relaxing it with the learned potential PET-OMat"}, "values": {"conductivity_W_per_m_K": 2.6, "conductivity_by_axis_W_per_m_K": {"a": 2.8, "b": 2.8, "c": 2.3}, "isotopically_pure_conductivity_W_per_m_K": 2.7, "conductivity_in_100_nm_grains_W_per_m_K": 1.6, "conductivity_by_axis_within_one_100_nm_grain_W_per_m_K": {"a": 1.7, "b": 1.7, "c": 1.3}, "frequency_below_which_heat_is_carried_in_100_nm_grains_cm-1": {"50%": 39, "90%": 91}, "percent_of_heat_by_the_lowest_three_branches_in_100_nm_grains": 66, "lattice_thermal_diffusivity_mm2_per_s": 1.8, "isochoric_heat_capacity_MJ_per_m3_K": 1.49, "heat_carriers": {"median_free_path_nm": 57, "median_speed_km_per_s": 1.9, "median_lifetime_ps": 26, "percent_of_heat_capacity_that_carries_half_the_heat": 0.62}, "frequency_below_which_heat_is_carried_cm-1": {"50%": 30, "90%": 73}, "percent_of_heat_by_frequency_cm-1": {"0 to 20": 28, "20 to 30": 20, "30 to 40": 20, "40 to 50": 10, "50 to 60": 4, "60 to 70": 7, "70 to 80": 3, "80 to 90": 2, "90 to 100": 2, "over 100": 5}, "percent_of_heat_by_branch": {"1": 31, "2": 29, "3": 19, "4": 2, "5": 3, "6": 5, "7 to 24": 12}, "modes_that_carry_the_most_heat": [{"branch": 3, "at": "q = (1/11, 0, 0)", "equivalent_wavevectors": 4, "frequency_cm-1": 19, "speed_km_per_s": 3.7, "lifetime_ps": 85, "percent_of_heat": 5.0}, {"branch": 1, "at": "q = (1/11, 0, 0)", "equivalent_wavevectors": 4, "frequency_cm-1": 12, "speed_km_per_s": 2.3, "lifetime_ps": 190, "percent_of_heat": 4.3}, {"branch": 2, "at": "q = (1/11, 0, 0)", "equivalent_wavevectors": 4, "frequency_cm-1": 12, "speed_km_per_s": 2.4, "lifetime_ps": 180, "percent_of_heat": 4.2}, {"branch": 3, "at": "q = (1/11, 0, 1/5)", "equivalent_wavevectors": 8, "frequency_cm-1": 30, "speed_km_per_s": 3.8, "lifetime_ps": 27, "percent_of_heat": 3.2}, {"branch": 2, "at": "q = (1/11, 0, 1/5)", "equivalent_wavevectors": 8, "frequency_cm-1": 18, "speed_km_per_s": 2.3, "lifetime_ps": 67, "percent_of_heat": 2.9}, {"branch": 1, "at": "q = (1/11, 0, 1/5)", "equivalent_wavevectors": 8, "frequency_cm-1": 12, "speed_km_per_s": 1.6, "lifetime_ps": 140, "percent_of_heat": 2.9}, {"branch": 3, "at": "q = (0, 0, 1/5)", "equivalent_wavevectors": 2, "frequency_cm-1": 21, "speed_km_per_s": 3.6, "lifetime_ps": 73, "percent_of_heat": 2.5}, {"branch": 3, "at": "q = (1/11, 1/11, 0)", "equivalent_wavevectors": 4, "frequency_cm-1": 29, "speed_km_per_s": 3.9, "lifetime_ps": 35, "percent_of_heat": 2.0}], "heat_capacity_weighted_anharmonic_linewidth_percent_of_frequency": 3.8, "that_linewidth_without_four_phonon_scattering_percent": 1.4, "cubic_forces_at_classical_thermal_displacements_percent_of_harmonic": 30, "four_phonon_percent_of_heat_carrying_phonons_scattering": 28, "tunnelling_percent_of_conductivity": 4}, "ground_state": {"method": "r²SCAN+rVV10", "program": "dft", "energy_above_hull_meV_per_atom": 25, "magnetic_order": "none"}, "notes_on_the_results": {"notes": ["The conductivity would be 47% higher without four-phonon scattering, and 1% lower in the relaxation-time approximation.", "Our own correction for the longest sound waves, which phono3py's mesh samples poorly, gives 14% of the conductivity.", "Tunnelling isn't calculated again for the mean values without four-phonon scattering, with one isotope of each element and in grains, but is held at 0.10 W/(m K).", "By the fitted force constants, the lowest optical mode at Γ is 49 cm⁻¹, moving the atoms mostly perpendicular to c, with 70% of its kinetic energy on Te and 20% on Cu; and the lowest mode of the waves that double the cell, at q = (1/2, 1/2, 0), is 35 cm⁻¹, moving the atoms mostly perpendicular to c, with 61% of its kinetic energy on Te and 39% on Cu. Under 40 cm⁻¹ the fit can be off by tens of cm⁻¹, and can hide a weak instability.", "A separate calculation of its harmonic spectrum, by frozen waves, found no imaginary mode at its own wavevectors."]}, "run_times": {"this_property": ["Drawing of randomly displaced supercells: 1 s on 4 vCPUs (Intel Xeon).", "r²SCAN+rVV10 single point, 128 runs: from 8 s (24 atoms, 12 k-points) to 24 s (40 atoms, 6 k-points) on 16 vCPUs, summing to 28 min.", "r²SCAN+rVV10 single point, 16 runs (24 atoms, 9 k-points): 20 to 40 s each on 4 vCPUs (AMD EPYC), summing to 7.1 min.", "r²SCAN DFPT permittivity and Born charges with their ground state (8 atoms, 5×5×5 k-mesh, further k-points of its own for the field's response): 84 s on 4 vCPUs (AMD EPYC).", "phono3py and FourPhonon, phonon Boltzmann transport with three-phonon scattering and randomly sampled four-phonon processes, after a fit of force constants to given forces (8 atoms, 1,210 three-phonon q-points): 2.5 min on 16 vCPUs (Intel Xeon).", "Together these used 8.8 vCPU-hours."]}}